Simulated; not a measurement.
{"formula": "Sn(IO3)4", "space_group": "P-1", "property": "spin–orbit splittings at the band edges", "method": {"name": "r²SCAN with spin–orbit coupling", "program": "dft", "known_error": "In our tests on 11 semiconductors with no atom heavier than tellurium, r²SCAN's split-off energies were typically 5% under the measured ones (in Carrier and Wei, arXiv:cond-mat/0403409), while its gaps are usually too narrow, and its spin splittings have had only one test against measurement (Sakano et al., arXiv:1205.3005)."}, "notes": ["The bands, and so the gap, were made self-consistent with spin–orbit coupling, with no atom moved.", "The crystal has an inversion, which with time reversal keeps every level twofold, so no band's spins are split.", "Coordinates of k are in the reciprocal axes of the conventional cell.", "The remaining notes are on the crystal's structure and ground state.", "The gap in r²SCAN+rVV10 is typically 20 to 30% too narrow, by our tests."], "structure": {"cell": {"a": 5.054, "b": 6.196, "c": 8.338, "alpha": 88.43, "beta": 88.81, "gamma": 89.26}, "sites": [["Sn", "1a", 0, 0, 0], ["I", "2i", 0.0142, 0.2946, 0.6544], ["I", "2i", 0.4969, 0.2293, 0.2598], ["O", "2i", 0.1435, 0.2515, 0.8605], ["O", "2i", 0.1585, 0.563, 0.6209], ["O", "2i", 0.2143, 0.0563, 0.2], ["O", "2i", 0.2672, 0.1377, 0.5533], ["O", "2i", 0.3057, 0.7996, 0.9261], ["O", "2i", 0.3479, 0.4818, 0.2094]], "relaxed_in": "r²SCAN+rVV10", "starting_structure": "a measured one from the Crystallography Open Database"}, "values": {"r²SCAN_gap_without_the_coupling_eV": 3.35, "r²SCAN_gap_with_the_coupling_eV": 3.3, "valence_top_at": "zone-boundary point k = (0, 0.5, 0.5)", "conduction_bottom_at": "near k = (0.29, 0.48, −0.04)", "valence_spin_splitting_meV": 0, "valence_spin_splitting_coefficient_α_eV_Å": 0, "conduction_spin_splitting_meV": 0, "conduction_spin_splitting_coefficient_α_eV_Å": 0}, "measured": ["Measured: band gap 3.96 eV."], "ground_state": {"method": "r²SCAN+rVV10", "program": "dft", "energy_above_hull_meV_per_atom": 4, "magnetic_order": "none"}, "notes_on_the_results": {"notes": ["Without the coupling, neither edge is a threefold level that lies clear of the other bands, so no split-off energy is given."]}, "run_times": {"this_property": ["r²SCAN single point (17 atoms, 36 k-points): 15 s on 4 vCPUs (AMD EPYC).", "r²SCAN single point (17 atoms, 144 k-points): 12 s on 16 vCPUs (AMD EPYC).", "r²SCAN single point with band energies, 3 runs (17 atoms, 36 k-points): from 8 s (bands at 30 k-points) to 17 s (bands at 131 k-points) on 16 vCPUs (AMD EPYC), summing to 35 s.", "r²SCAN+SOC single point with band energies (17 atoms, 36 k-points, with a search for the band edges over many further k-points): 20 s on 16 vCPUs (AMD EPYC).", "Together these used 19 vCPU-minutes."]}}